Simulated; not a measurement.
{"material": "amorphous SiO₂/largely crystalline HfO₂ with an oxide layer of 75% Ca and 25% P", "family": "dipole layers between amorphous silica and largely crystalline hafnia", "design": {"dopant": "P", "codopant": "Ca", "share": 75}, "added_cations_1e14_per_cm2": {"Ca": 5.44, "P": 1.81}, "method": "Learned potentials made this structure. NEP89 quenched the two films, and PET-MAD relaxed them, and then, with every mass set to 25 u, melted the middle of the stack at 5000 K, held it at 3200 K for 4.5 ps, cooled it to 1400 K in 9 ps and then to 100 K, and relaxed it. r²SCAN at 500 eV (PAW, Γ point, dipole correction) then relaxed it for up to 12 steps, towards 0.12 eV/Å. Atoms tagged 0 stayed where the potentials put them, and those tagged 2 moved as one body. The undoped stacks' and crystalline oxides' values were calculated beforehand in the DFT code, with the same PAW files. A threshold shift is the vacuum step of a blank, which is the same stack with a layer of HfO₂, less this stack's. In trials with P alone, no chain of bonds joined the silica to the hafnia in 3 of 16 cells. The shift of such a cell is that of two separate faces with the oxide between them, and not of a bonded gate stack.", "check_against_measurements": "This method missed its check: for six elements, differences between mean shifts were 0.32 V off, where 0.25 was allowed and predicting no change gives 0.44. That supports a large change's direction, and not its size. The other quantities are unchecked. No measured shift was compared for Ca. No measured shift was compared for P.", "limits": "There is no silicon channel, gate metal or fixed charge, and the layer was put at the interface by hand. The potentials have no explicit long-range electrostatics. PET-MAD's energies favour large dipoles more than r²SCAN's do, so it probably exaggerates differences between layers. The slab's free faces can set its gap. The melt's height is fixed by an assumed volume for each oxide, which the added thickness mostly repeats.", "note": "This is one small glass. Its step scatters from glass to glass by 0.6 to 1.2 V, depending on the layer, so only the mean of many is a prediction. A state's shares are as the DFT code divides it among the atoms, and another division would give other shares.", "zero_of_the_shifts": "The blank only adds HfO₂ to HfO₂, which should shift nothing, yet its vacuum step lies 0.26 ± 0.05 V from that of the stack with no layer, for an unknown cause. So the zero of these shifts is unsure by about that much, and those from the blank were mostly more negative than the measured ones.", "threshold_shift_of_all_cells_V": {"mean": -0.69, "standard_error": 0.088, "cells": 128, "mean_from_the_stack_with_no_layer": -0.425}, "r2SCAN": {"vacuum_step_hafnia_less_silica_eV": 0.967, "slab_gap_eV": 2.974, "highest_filled_state_shares": {"O": 0.95, "Si": 0.0, "Hf": 0.05, "Ca": 0.0, "P": 0.0}, "lowest_empty_state_shares": {"O": 0.68, "Si": 0.26, "Hf": 0.0, "Ca": 0.06, "P": 0.0}, "threshold_shift_V": -2.829, "largest_force_left_eV_per_angstrom": 0.05, "dopants": {"Ca": {"effective_coordination_number": 4.79, "oxygen_bond_angstrom": 2.352, "share_of_its_oxygens_on_Si": 0.46, "share_of_its_oxygens_on_Hf": 0.5}, "P": {"effective_coordination_number": 3.75, "oxygen_bond_angstrom": 1.536, "share_of_its_oxygens_on_Si": 0.12, "share_of_its_oxygens_on_Hf": 0.38}}, "Si_O_Si_bridges": 44, "oxygens_on_one_Si": 8, "O_O_bonds": 0}, "structure_from_the_learned_potentials": {"cell_angstrom": [10.5, 10.5, 29.0], "elements": "O O O O Si O Si O O O O O Si O O Si Si Si O Si Si O O O Si O Si O O Si O O O Si O O O O O Si Si O O Si O O O O O Si Si O O O O O O Si Si O Si O O O Si Si O O Si O O Si O Hf Hf O O O O O O O O O O O O Hf O O Hf Hf O O O Hf Hf O O Hf O Hf Hf O Hf Hf Hf Hf O O Hf O Hf O O O O O O O O O O Hf O O O O Hf Hf Hf Hf O O O O Hf O Hf O O Hf O O Ca P O O O O Ca O Ca O P O O O Ca O O Ca Ca", "tags": "0100111100100001010001101111000100100000111011001000101111110001101011012121122222111221122212221112111211211122221211112111212221121222222121111111111111111111111", "positions_angstrom": [[7.958, 3.794, 7.592], [6.267, 8.979, 10.083], [5.118, 6.359, 5.292], [9.864, 5.05, 6.041], [3.043, 9.375, 9.548], [0.826, 3.064, 9.793], [4.379, 4.092, 10.221], [6.929, 10.163, 12.282], [9.252, 0.925, 7.743], [0.346, 1.408, 5.61], [4.074, 3.127, 11.475], [6.62, 9.999, 7.606], [1.799, 3.466, 8.554], [5.679, 4.941, 7.381], [5.818, 0.955, 5.433], [0.747, 7.801, 11.913], [1.825, 1.175, 6.288], [6.602, 0.639, 13.679], [1.164, 7.209, 6.499], [4.845, 2.131, 5.984], [5.746, 4.946, 5.748], [5.997, 3.862, 9.674], [5.258, 0.968, 10.776], [1.703, 10.051, 6.293], [1.896, 0.227, 11.875], [4.243, 5.631, 10.722], [8.902, 6.635, 13.757], [5.574, 1.84, 13.198], [5.318, 7.782, 7.622], [0.31, 5.913, 7.073], [3.46, 8.271, 5.947], [1.954, 2.473, 18.848], [8.858, 8.914, 8.772], [5.643, 9.071, 8.555], [3.575, 8.171, 10.511], [2.117, 8.838, 8.372], [7.311, 4.863, 5.283], [4.976, 3.59, 5.232], [1.847, 2.175, 7.576], [2.095, 8.552, 6.774], [9.364, 7.495, 9.397], [1.299, 9.287, 12.346], [7.645, 0.639, 9.805], [9.296, 1.217, 6.114], [8.025, 5.687, 12.724], [3.319, 3.796, 9.052], [4.357, 10.012, 8.873], [9.771, 6.56, 8.098], [8.168, 6.816, 10.206], [6.4, 3.652, 8.065], [5.002, 7.804, 6.022], [8.697, 2.614, 5.538], [0.137, 7.8, 10.397], [8.28, 0.032, 5.564], [10.112, 0.626, 10.078], [9.276, 2.949, 11.413], [1.977, 6.707, 11.904], [8.984, 0.052, 9.064], [6.533, 10.499, 10.749], [3.95, 5.502, 14.728], [6.719, 10.214, 5.969], [3.318, 1.574, 5.71], [5.481, 2.404, 7.494], [0.935, 1.507, 12.003], [10.473, 2.066, 10.808], [8.514, 4.124, 6.095], [2.284, 0.042, 10.308], [6.064, 8.851, 5.344], [4.484, 1.66, 12.033], [7.974, 7.943, 14.124], [1.253, 4.799, 7.805], [3.516, 6.879, 11.491], [6.369, 2.299, 21.945], [8.948, 9.45, 19.682], [7.834, 2.297, 23.337], [7.416, 10.476, 16.608], [0.034, 2.478, 14.765], [1.116, 5.8, 21.948], [1.116, 9.304, 21.944], [1.119, 2.303, 21.954], [9.092, 9.313, 21.747], [3.88, 7.553, 23.703], [5.13, 0.445, 20.077], [4.476, 7.145, 12.797], [2.371, 1.372, 15.101], [6.686, 4.045, 23.767], [3.843, 9.314, 21.748], [1.053, 7.554, 18.487], [4.84, 5.862, 17.956], [3.878, 4.051, 23.714], [5.256, 7.548, 22.238], [7.838, 5.796, 23.336], [0.567, 1.257, 16.819], [1.441, 7.552, 23.756], [9.094, 2.3, 21.755], [5.25, 0.55, 22.237], [6.873, 8.731, 15.748], [7.65, 0.292, 19.268], [7.564, 7.12, 16.753], [0.0, 0.552, 22.239], [10.115, 6.094, 17.917], [6.364, 7.081, 18.435], [3.75, 9.337, 19.462], [6.691, 7.547, 23.763], [3.703, 5.871, 19.611], [1.145, 0.381, 18.591], [7.839, 9.301, 23.333], [0.805, 4.031, 18.2], [5.392, 2.408, 18.05], [10.35, 0.45, 20.08], [2.588, 5.8, 23.333], [6.366, 9.299, 21.948], [2.587, 2.301, 23.342], [9.126, 4.051, 23.711], [9.559, 3.594, 17.325], [1.434, 0.55, 23.766], [7.251, 3.93, 15.744], [2.555, 7.653, 19.831], [2.074, 5.613, 18.416], [10.262, 9.233, 18.156], [9.125, 0.549, 23.712], [10.376, 7.513, 20.13], [7.522, 5.282, 18.602], [9.073, 5.884, 19.701], [6.683, 0.55, 23.762], [5.75, 10.111, 14.588], [3.876, 0.552, 23.71], [1.438, 4.053, 23.768], [0.003, 7.552, 22.235], [6.088, 0.508, 18.09], [3.868, 2.086, 19.509], [0.002, 4.049, 22.242], [7.866, 7.677, 19.663], [9.093, 5.802, 21.751], [9.13, 7.554, 23.704], [3.846, 5.797, 21.751], [2.587, 9.304, 23.332], [3.843, 2.304, 21.756], [5.25, 4.046, 22.242], [10.363, 4.315, 20.022], [6.367, 5.795, 21.951], [8.453, 5.144, 16.68], [4.39, 4.011, 20.049], [9.389, 5.671, 14.935], [8.811, 1.689, 16.267], [4.101, 6.966, 14.463], [3.314, 0.667, 12.554], [5.656, 8.863, 17.647], [5.06, 7.524, 20.039], [7.931, 1.336, 14.158], [5.034, 4.139, 16.424], [4.004, 0.332, 17.88], [8.13, 4.693, 10.703], [2.981, 7.934, 14.74], [1.232, 2.185, 15.676], [5.408, 7.489, 15.065], [2.553, 0.318, 20.019], [2.226, 9.148, 17.857], [8.764, 3.444, 13.736], [1.729, 3.484, 16.351], [10.169, 7.278, 12.952], [3.422, 9.982, 15.781], [6.804, 7.645, 12.104]]}, "structure_after_r2SCAN": {"cell_angstrom": [10.5, 10.5, 29.0], "elements": "O O O O Si O Si O O O O O Si O O Si Si Si O Si Si O O O Si O Si O O Si O O O Si O O O O O Si Si O O Si O O O O O Si Si O O O O O O Si Si O Si O O O Si Si O O Si O O Si O Hf Hf O O O O O O O O O O O O Hf O O Hf Hf O O O Hf Hf O O Hf O Hf Hf O Hf Hf Hf Hf O O Hf O Hf O O O O O O O O O O Hf O O O O Hf Hf Hf Hf O O O O Hf O Hf O O Hf O O Ca P O O O O Ca O Ca O P O O O Ca O O Ca Ca", "tags": "0100111100100001010001101111000100100000111011001000101111110001101011012121122222111221122212221112111211211122221211112111212221121222222121111111111111111111111", "positions_angstrom": [[7.958, 3.794, 7.592], [6.3, 8.921, 10.05], [5.118, 6.359, 5.292], [9.864, 5.05, 6.041], [3.073, 9.327, 9.554], [0.835, 3.048, 9.789], [4.422, 3.982, 10.237], [7.028, 9.999, 12.308], [9.252, 0.925, 7.743], [0.346, 1.408, 5.61], [4.224, 3.036, 11.53], [6.62, 9.999, 7.606], [1.799, 3.466, 8.554], [5.679, 4.941, 7.381], [5.818, 0.955, 5.433], [0.854, 7.711, 11.847], [1.825, 1.175, 6.288], [6.76, 0.428, 13.753], [1.164, 7.209, 6.499], [4.845, 2.131, 5.984], [5.746, 4.946, 5.748], [6.026, 3.789, 9.666], [5.337, 0.851, 10.856], [1.703, 10.051, 6.293], [1.947, 0.156, 11.914], [4.306, 5.54, 10.626], [9.183, 6.411, 13.783], [5.665, 1.605, 13.313], [5.318, 7.782, 7.622], [0.31, 5.913, 7.073], [3.46, 8.271, 5.947], [2.422, 1.97, 18.888], [8.858, 8.914, 8.772], [5.643, 9.071, 8.555], [3.675, 8.107, 10.451], [2.117, 8.838, 8.372], [7.311, 4.863, 5.283], [4.976, 3.59, 5.232], [1.847, 2.175, 7.576], [2.095, 8.552, 6.774], [9.378, 7.491, 9.415], [1.378, 9.187, 12.357], [7.689, 0.588, 9.854], [9.296, 1.217, 6.114], [8.164, 5.554, 12.821], [3.322, 3.706, 9.091], [4.357, 10.012, 8.873], [9.771, 6.56, 8.098], [8.24, 6.773, 10.26], [6.4, 3.652, 8.065], [5.002, 7.804, 6.022], [8.697, 2.614, 5.538], [0.189, 7.82, 10.357], [8.28, 0.032, 5.564], [10.174, 0.59, 10.036], [9.33, 2.868, 11.424], [2.079, 6.624, 11.756], [9.005, 0.036, 9.068], [6.604, 10.376, 10.791], [4.481, 5.128, 14.606], [6.719, 10.214, 5.969], [3.318, 1.574, 5.71], [5.481, 2.404, 7.494], [0.973, 1.437, 11.994], [10.525, 2.009, 10.795], [8.514, 4.124, 6.095], [2.312, -0.034, 10.343], [6.064, 8.851, 5.344], [4.589, 1.553, 12.118], [8.405, 7.785, 14.217], [1.253, 4.799, 7.805], [3.626, 6.79, 11.408], [6.864, 1.767, 22.008], [9.435, 8.922, 19.755], [8.329, 1.764, 23.401], [7.828, 10.093, 16.636], [0.35, 1.977, 14.834], [1.611, 5.267, 22.011], [1.611, 8.772, 22.008], [1.614, 1.77, 22.018], [9.587, 8.78, 21.81], [4.375, 7.021, 23.767], [5.602, -0.067, 20.14], [4.58, 6.959, 12.716], [2.591, 0.736, 15.182], [7.181, 3.512, 23.83], [4.338, 8.781, 21.812], [1.538, 7.057, 18.555], [5.323, 5.383, 18.006], [4.373, 3.519, 23.778], [5.751, 7.015, 22.301], [8.333, 5.264, 23.4], [0.852, 0.829, 16.956], [1.936, 7.02, 23.82], [9.589, 1.768, 21.819], [5.745, 0.017, 22.3], [7.232, 8.394, 15.816], [8.11, -0.291, 19.308], [7.943, 6.73, 16.727], [0.495, 0.02, 22.303], [10.577, 5.658, 17.949], [6.828, 6.633, 18.474], [4.186, 8.845, 19.586], [7.186, 7.015, 23.826], [4.184, 5.364, 19.671], [1.59, -0.104, 18.668], [8.334, 8.769, 23.397], [1.279, 3.53, 18.238], [5.913, 1.938, 18.1], [10.815, -0.067, 20.145], [3.083, 5.267, 23.397], [6.86, 8.766, 22.011], [3.082, 1.768, 23.405], [9.621, 3.519, 23.774], [10.026, 3.227, 17.316], [1.929, 0.017, 23.829], [7.768, 3.548, 15.785], [3.022, 7.133, 19.909], [2.554, 5.096, 18.462], [10.745, 8.715, 18.226], [9.62, 0.016, 23.775], [10.851, 6.977, 20.188], [8.002, 4.86, 18.574], [9.548, 5.382, 19.764], [7.178, 0.017, 23.826], [6.031, 9.843, 14.699], [4.371, 0.02, 23.774], [1.933, 3.521, 23.832], [0.498, 7.02, 22.298], [6.527, 0.039, 18.184], [4.311, 1.581, 19.59], [0.497, 3.517, 22.306], [8.335, 7.167, 19.705], [9.588, 5.27, 21.814], [9.625, 7.021, 23.767], [4.341, 5.265, 21.814], [3.082, 8.772, 23.395], [4.338, 1.772, 21.819], [5.745, 3.514, 22.305], [10.834, 3.806, 20.036], [6.862, 5.263, 22.015], [8.962, 4.813, 16.701], [4.838, 3.499, 20.078], [9.762, 5.391, 14.874], [9.096, 1.398, 16.319], [4.507, 6.602, 14.401], [3.353, 0.623, 12.572], [6.043, 8.403, 17.619], [5.538, 7.019, 20.082], [8.103, 1.136, 14.166], [5.595, 3.673, 16.521], [4.428, -0.077, 17.998], [8.156, 4.649, 10.818], [3.413, 7.477, 14.931], [1.534, 1.649, 15.756], [5.903, 7.184, 14.702], [2.994, -0.171, 20.115], [2.711, 8.671, 17.953], [9.139, 3.14, 13.797], [2.138, 2.935, 16.356], [10.372, 7.021, 12.863], [3.804, 9.512, 15.968], [6.911, 7.545, 12.443]]}, "run_times": ["melt and quench of 2 cells with the learned potential PET-MAD, 64 runs (163 atoms): 2,156 to 5,299 s each on 4 vCPUs (AMD EPYC, Intel Xeon).", "r²SCAN relaxation, 128 runs (163 atoms): 114 to 1,486 s each on 16 vCPUs (AMD EPYC, Intel Xeon).", "HSE06 single point, 4 runs (163 atoms): 415 to 686 s each on 16 vCPUs (AMD EPYC, Intel Xeon)."]}